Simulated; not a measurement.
{"formula": "CaCuScSe3", "space_group": "Cmcm", "property": "orbital make-up of the electronic states", "method": {"name": "r²SCAN, with Löwdin's projections of the states", "program": "our DFT code", "known_error": "In our tests on 61 crystals, our DFT code and VASP agreed within 0.05 eV on a centre and 1 point on a share nine times in ten, but another choice of orbitals often changes a share by 10 to 60% of itself, and typically moves a centre by 0.1 eV, or by 0.3 for an early metal's d and 0.7 for a metal's p."}, "notes": ["Our DFT code projects the states on free atoms' orbitals, made orthogonal by Löwdin's method, and our own script averages over energy, so counts and shares are approximate.", "A shell's centre is the mean energy of the middle 80% of its filled states, over all its element's atoms, and its marks are the means around their 10% and 90% points. Its count includes its share of the bonds, so a formally empty shell has one too.", "Energies are from the valence-band top, and states are counted down to −12 eV, or −17 for Sc 3d and Se 4p. A shell may have gaps between its marks, so its centre is a mean and needn't be a level. Weight in a distant band can pull a mark far out, and the centre too.", "The shares of the highest filled and the lowest empty state are means over any states that are degenerate with them. Those within 0.3 eV can differ, since a flatter band nearby can outweigh that state.", "The rest of the states lies in shells that aren't named, such as most elements' outer s, or in no orbital, as between the atoms. Most metals' empty p shells aren't projected on, so their neighbours' counts and shares take in part of that weight.", "The empty d shell of Ca is projected on for the shares, and not for the counts.", "The d shells of Ca and Sc are wide enough to take in part of the neighbours' states, so their weight in the filled states can be too high.", "These states are calculated without spin–orbit coupling, which would split Se 4p.", "The remaining notes are on the crystal's structure and ground state.", "r²SCAN puts Cu's and Ag's filled d levels too high, so such a compound's gap is typically 0.6 to 1.1 eV too narrow, and can close."], "caution": "The crystal's structure or ground state is in some doubt; see the notes after the results.", "values": {"filled_shells": {"Cu 3d": {"electrons_per_atom": 9.7, "centre_eV": -2.3, "lower_mark_eV": -3.8, "upper_mark_eV": -1.0}, "Sc 3d": {"electrons_per_atom": 1.7, "centre_eV": null, "lower_mark_eV": null, "upper_mark_eV": -1.1}, "Se 4p": {"electrons_per_atom": 5.0, "centre_eV": -3.16, "lower_mark_eV": -4.9, "upper_mark_eV": -1.0}}, "shares_within_0.3_eV_of_the_valence_band_top_percent": {"Se 4p": 63, "Cu 3d": 30, "Sc 3d": 3, "Ca 3d": 2, "the rest": 2}, "shares_within_0.3_eV_of_the_conduction_band_bottom_percent": {"Sc 3d": 71, "Ca 3d": 13, "Se 4p": 6, "Cu 3d": 3, "the rest": 6}, "shares_of_the_highest_filled_state_percent": {"Se 4p": 68, "Cu 3d": 29, "Ca 3d": 1, "the rest": 1}, "shares_of_the_lowest_empty_state_percent": {"Sc 3d": 67, "Ca 3d": 16, "Se 4p": 5, "Cu 3d": 5, "the rest": 7}}, "structure": {"cell": {"a": 3.895, "b": 13.046, "c": 10.174}, "sites": [["Ca", "4c", 0, 0.2429, 0.25], ["Cu", "4c", 0, 0.5257, 0.25], ["Sc", "4a", 0, 0, 0], ["Se", "4c", 0, 0.9144, 0.25], ["Se", "8f", 0, 0.3622, 0.5626]], "relaxed_in": "r²SCAN", "starting_structure": "a calculated one from the Alexandria database"}, "ground_state": {"method": "r²SCAN", "program": "our DFT code", "energy_above_hull_meV_per_atom": 8, "magnetic_order": "none"}, "notes_on_the_results": {"notes": ["Part of Sc 3d lies far down, among the s bands, which pull its lower mark down to −8.7 eV, and can pull its centre too, which comes out at −2.99 eV, so neither is given as a value.", "The remaining notes are on the crystal's structure and ground state.", "The crystal lies 8 meV per atom above another structure of this formula, one from Alexandria in space group P2_1/m."]}, "run_times": {"this_property": ["Our DFT code, r²SCAN single point with density of states, 2 runs (12 atoms, 192 k-points, 1,350-point k-mesh for the density of states): 39 to 45 s each on 16 vCPUs (AMD EPYC).", "Of these, the runs added for the analysis of the shells (methods run: r²SCAN) used 10 vCPU-minutes.", "Of these, the runs added for the analysis of the band edges (methods run: r²SCAN) used 12 vCPU-minutes.", "A calculation may also rest on runs that weren't added for it."]}}